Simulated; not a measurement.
{"formula": "Cs3TlHg2Br8", "space_group": "P-3m1", "property": "effective masses", "method": {"name": "r²SCAN+rVV10 without spin–orbit coupling or phonons, as the bare bands' conductivity masses, averaged over each edge's carriers at 300 K", "program": "The DFT code and BoltzTraP2 26.3.1", "known_error": "In our tests against HSE06 with spin–orbit coupling, r²SCAN's mean masses were 8% off for the electrons of 12 semiconductors and 13% off for the holes of nine, which were mostly too light."}, "notes": ["A carrier's mass is the harmonic mean over directions.", "The distance to the next band is the least at one k-point, among the states within 0.1 eV of the edge.", "Spin–orbit coupling on its heavy atoms can change the masses markedly.", "The remaining notes are on the crystal's structure and ground state.", "Without spin–orbit coupling, the gap in r²SCAN+rVV10 of a halide of Tl or Pb is typically about 10% too narrow."], "structure": {"cell": {"a": 7.917, "c": 10.379}, "sites": [["Cs", "1a", 0, 0, 0], ["Cs", "2d", "1/3", "2/3", 0.4056], ["Tl", "1b", 0, 0, 0.5], ["Hg", "2d", "1/3", "2/3", 0.8316], ["Br", "2d", "1/3", "2/3", 0.0742], ["Br", "6i", 0.1663, 0.8337, 0.7]], "relaxed_in": "r²SCAN+rVV10", "starting_structure": "a calculated one from the Alexandria database"}, "values": {"electron_mass_mₑ": 0.52, "electron_masses_by_direction_mₑ": {"in the ab plane": 0.36, "along c": 4.3}, "electron_density_of_states_mass_mₑ": 0.79, "effective_density_of_conduction_states_at_300_K_per_cm3": 1.8e+19, "conduction_bottom_at": "A", "distance_to_the_next_conduction_band_eV": 1.03, "hole_mass_mₑ": 1.4, "hole_masses_by_direction_mₑ": {"in the ab plane": 1.1, "along c": 2.9}, "hole_density_of_states_mass_mₑ": 2.1, "effective_density_of_valence_states_at_300_K_per_cm3": 7.7e+19, "valence_top_at": "K", "distance_to_the_next_valence_band_eV": 0.8}, "ground_state": {"method": "r²SCAN+rVV10", "program": "dft", "energy_above_hull_meV_per_atom": 55, "magnetic_order": "none"}, "run_times": {"this_property": ["r²SCAN+rVV10 single point with band energies, 5 runs (14 atoms, 18 k-points): from 7 s (bands at 19 k-points) to 81 s (bands at 320 k-points) on 16 vCPUs, summing to 2.5 min.", "BoltzTraP2, band interpolation and Boltzmann transport (14 atoms, 2 bands, 234 irreducible k-points): 3 s on 4 vCPUs (Intel Xeon).", "Together these used 40 vCPU-minutes."]}}